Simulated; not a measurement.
{"formula": "CsZr2(PO4)3", "space_group": "R-3c", "property": "orbital make-up of the electronic states", "method": {"name": "r²SCAN, with Löwdin's projections of the states", "program": "our DFT code", "known_error": "In our tests on 61 crystals, our DFT code and VASP agreed within 0.05 eV on a centre and 1 point on a share nine times in ten, but another choice of orbitals often changes a share by 10 to 60% of itself, and typically moves a centre by 0.1 eV, or by 0.3 for an early metal's d and 0.7 for a metal's p."}, "notes": ["Our DFT code projects the states on free atoms' orbitals, made orthogonal by Löwdin's method, and our own script averages over energy, so counts and shares are approximate.", "A shell's centre is the mean energy of the middle 80% of its filled states, over all its element's atoms, and its marks are the means around their 10% and 90% points. Its count includes its share of the bonds, so a formally empty shell has one too.", "What a shell has below the lowest energy that is counted, as in the 2s bands of N, O and F, is left out, so its count can be short.", "Energies are from the valence-band top, and states are counted down to −12 eV, or −17 for Cs 5p. A shell may have gaps between its marks, so its centre is a mean and needn't be a level. Weight in a distant band can pull a mark far out, and the centre too.", "The shares of the highest filled and the lowest empty state are means over any states that are degenerate with them. Those within 0.3 eV can differ, since a flatter band nearby can outweigh that state.", "The rest of the states lies in shells that aren't named, such as most elements' outer s, or in no orbital, as between the atoms. Most metals' empty p shells aren't projected on, so their neighbours' counts and shares take in part of that weight.", "The empty d shell of Cs isn't projected on, so the other atoms' shares take in part of that weight.", "These states are calculated without spin–orbit coupling, which would split Cs 5p.", "The remaining notes are on the crystal's structure and ground state.", "The gap in r²SCAN is typically 20 to 30% too narrow, by our tests."], "structure": {"cell": {"a": 8.619, "c": 25.093}, "sites": [["Cs", "6b", 0, 0, 0], ["Zr", "12c", 0, 0, 0.1531], ["P", "18e", 0.2823, 0, 0.25], ["O", "36f", 0.0262, 0.2051, 0.8965], ["O", "36f", 0.0674, 0.2177, 0.2032]], "relaxed_in": "r²SCAN", "starting_structure": "a measured one from the Crystallography Open Database"}, "values": {"filled_shells": {"Cs 5p": {"electrons_per_atom": 6.0, "centre_eV": -5.47, "lower_mark_eV": -6.0, "upper_mark_eV": -3.8}, "Zr 4d": {"electrons_per_atom": 1.7, "centre_eV": -3.8, "lower_mark_eV": -7.1, "upper_mark_eV": -1.0}, "P 3p": {"electrons_per_atom": 1.0, "centre_eV": -4.92, "lower_mark_eV": -5.9, "upper_mark_eV": -2.3}, "O 2p": {"electrons_per_atom": 5.0, "centre_eV": -2.55, "lower_mark_eV": -6.0, "upper_mark_eV": -0.3}}, "shares_within_0.3_eV_of_the_valence_band_top_percent": {"O 2p": 98, "Zr 4d": 1, "the rest": 1}, "shares_within_0.3_eV_of_the_conduction_band_bottom_percent": {"Zr 4d": 79, "O 2p": 10, "P 3p": 5, "the rest": 6}, "shares_of_the_highest_filled_state_percent": {"O 2p": 99, "the rest": 1}, "shares_of_the_lowest_empty_state_percent": {"Zr 4d": 77, "O 2p": 8, "P 3p": 7, "the rest": 8}}, "ground_state": {"method": "r²SCAN", "program": "our DFT code", "energy_above_hull_meV_per_atom": 0, "magnetic_order": "none"}, "notes_on_the_results": {"notes": ["The highest energy at which Cs 5p holds most of the states is −5.53 eV, with no empty range between that and the next filled states."]}, "run_times": {"this_property": ["Our DFT code, r²SCAN single point with density of states (36 atoms, 4×4×4 k-mesh, 8×8×8 k-mesh for the density of states): 50 s on 16 vCPUs (AMD EPYC)."]}}